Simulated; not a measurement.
{"formula": "LaPdAuSn", "space_group": "P-3m1", "property": "Mössbauer parameters", "of": {"nucleus": "197Au"}, "method": {"name": "r²SCAN", "program": "dft", "known_error": "Those of linear gold(I) were 11 to 38% too small, and those of square-planar gold(III) up to 1.9 mm/s off, most of all where the measured one is near zero."}, "notes": ["Spin–orbit coupling is left out, which can move the gradients at and beside Au and Sn. In our tests it moved some heavy elements' by next to nothing, and Bi's in Bi₂Se₃ by over half.", "The line was fitted to shifts from −1.47 to +2.45 mm/s, so one outside that range may be further off."], "values": {"sites": {"Au": {"isomer_shift_mm_per_s": null, "quadrupole_splitting_mm_per_s": 0.51, "Vzz_1e21_V_per_m2": 4.79, "asymmetry": 0, "Vzz_axis": "along c (towards a neighbouring Pd)"}}}, "structure": {"cell": {"a": 4.715, "c": 9.632}, "sites": [["La", "2d", "1/3", "2/3", 0.2457], ["Pd", "2d", "1/3", "2/3", 0.9318], ["Au", "2d", "1/3", "2/3", 0.606], ["Sn", "1a", 0, 0, 0], ["Sn", "1b", 0, 0, 0.5]], "relaxed_in": "r²SCAN", "starting_structure": "a calculated one from the Open Quantum Materials Database"}, "ground_state": {"method": "r²SCAN", "program": "dft", "energy_above_hull_meV_per_atom": 51, "magnetic_order": "none"}, "notes_on_the_results": {"notes": ["The parameters are for atoms at rest. Velocities are for the γ ray of 77.3 keV. The splitting has the sign of eQVzz, for the ground level's tabulated quadrupole moment Q of +547 mb (Stone, IAEA, INDC(NDS)-0833, 2021).", "At Au the isomer shift comes out as +5.40 mm/s.", "At Au, a coarser mesh of k-points changes the quadrupole splitting by 0.03 mm/s.", "By Löwdin's projections in the DFT code, Au's d orbitals hold 9.61 electrons, and dxy + dx²−y² − (dxz + dyz)/2 − dz² is −0.03, with z along the axis of Vzz. These counts move charge from anions to cations, so they compare only between sites with like neighbours, and to about 0.03 electron. A positive imbalance makes Vzz more positive, but uneven p orbitals, which aren't counted, often outweigh it.", "The isomer shift is against a source in Pt, from the density at the nucleus by a straight line that is fitted to the measured shifts of 12 sites. It misses those by nearly a fifth of their range, so the shift isn't given as a value."]}, "run_times": {"this_property": ["r²SCAN single point with electric field gradients (8 atoms, 2,601 k-points): 3.3 min on 4 vCPUs (Intel Xeon).", "r²SCAN single point with electric field gradients on a coarser k-mesh as a check (8 atoms, 1,125 k-points): 52 s on 4 vCPUs (Intel Xeon).", "r²SCAN single point (8 atoms, 540 k-points): 24 s on 4 vCPUs (AMD EPYC).", "Together these used 18 vCPU-minutes."]}}